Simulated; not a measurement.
{"formula": "RbMnCrF6", "space_group": "P312", "property": "refractive index and optical absorption", "method": {"name": "r²SCAN+U by independent particles, moved to HSE06's gap, without excitons, local fields, phonons or spin–orbit coupling", "program": "dft", "known_error": "We have no test on magnets, and in our tests on 54 other crystals with direct gaps over 1.2 eV, it missed the refractive index measured below the gap by 3% on average."}, "notes": ["In a magnet one shift for all transitions is crude, and those within an ion's own shell, which colour many such crystals, are missing.", "The onsets share the error of HSE06's gap. In our tests on 44 magnetic insulators of 3d metals, HSE06 missed the measured gap, mostly an edge of absorption, by 0.7 eV on average, and was usually too wide.", "Coordinates of k are in the reciprocal axes of the conventional cell.", "The remaining notes are on the crystal's structure and ground state.", "In our tests on five chlorides and bromides, the gap in r²SCAN with a U was up to 1.5 eV too narrow. We have tested no fluoride, whose gap may be several eV too narrow.", "r²SCAN+U can choose the wrong magnetic order, or give one to a crystal that really has none."], "caution": "Some of these results are doubtful; see the notes after them.", "structure": {"cell": {"a": 5.441, "c": 5.998}, "sites": [["Rb", "1a", 0, 0, 0], ["Mn", "1d", "1/3", "2/3", 0.5], ["Cr", "1f", "2/3", "1/3", 0.5], ["F", "6l", 0.3894, 0.0281, 0.6797]], "relaxed_in": "r²SCAN+U (U = 1.7 eV on Mn and 1 eV on Cr)", "starting_structure": "a calculated one from the Alexandria database"}, "values": {"refractive_index_at_long_wavelengths": 1.43, "electronic_permittivity": 2.06, "refractive_index_at_589_nm": 1.44, "refractive_index_at_589_nm_by_polarisation": {"across c": 1.45, "along c": 1.43}, "birefringence_at_long_wavelengths": 0.02, "birefringence_at_589_nm": 0.022, "abbe_number": 66, "onset_of_direct_absorption_at_1_per_μm_eV": 5.07, "onset_above_band_gap_eV": 0.03, "onset_of_direct_absorption_at_10_per_μm_eV": 5.2, "direct_absorption_at_589_nm_per_μm": 0, "efficiency_of_an_ideal_solar_cell_0.5_μm_thick_by_direct_absorption_percent": 0.0}, "ground_state": {"method": "r²SCAN+U", "program": "dft", "energy_above_hull_meV_per_atom": 8, "magnetic_order": "ferromagnetic", "kind_of_order_is_decided_in_this_method": false}, "notes_on_the_results": {"notes": ["Every transition is moved up by 1.43 eV, which makes the least direct gap 5.07 eV, as in HSE06. The band gap in HSE06 is 5.04 eV, and without phonons nothing is absorbed between the two.", "The transition across r²SCAN+U's least direct gap, at a point near k = (0.66, −0.31, 0.13), is weak: its Kane energy 2|p|²/m is 0.01 eV, as a mean over polarisations (0.02 across c and 0.00 along c). No transition at that point up to 3.0 eV higher has a mean Kane energy of 1 eV.", "Some polarisation reaches 1 per μm at 5.07 eV, but from 5.34 to 5.70 eV none does, and only at 5.78 eV do they all. By axis, it is first reached at 5.07 eV across c and 5.70 eV along c. In between, the strongest absorption falls back to 0.00 per μm, at 5.46 eV.", "Up to 12 eV, the mean ε₂, smoothed by 0.1 eV, has 6 peaks, of which the lowest in energy and the most prominent are 0.32 at 5.2 eV, 1.7 at 8.6 eV, 2.4 at 9.9 eV and 2.1 at 11.2 eV.", "A weaker band lies below the main absorption, and the onset at 1 per μm may be either's.", "The remaining notes are on the crystal's structure and ground state.", "Another structure of this formula, one from our own calculations in space group Imma, lies 8 meV per atom below the crystal.", "The magnetic order is undecided, since the lowest states are too close to rank with confidence."]}, "run_times": {"this_property": ["HSE06 single point with band energies (9 atoms, 4×4×4 k-mesh, bands at 6 k-points, spin-polarised): 42 s on 16 vCPUs (Intel Xeon).", "r²SCAN+U single point with independent-particle optics (9 atoms, 392 k-points, 86 bands, k·p interpolation between the k-points, spin-polarised): 74 s on 4 vCPUs (AMD EPYC).", "r²SCAN+U single point with independent-particle optics (9 atoms, 392 k-points, 1 k-point for the optics, 28 empty bands, spin-polarised): 52 s on 4 vCPUs (AMD EPYC).", "Together these used 20 vCPU-minutes."]}}